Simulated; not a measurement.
{"formula": "ScMgZnAl", "space_group": "Pmmm", "property": "relaxed structure and formation energy", "method": {"name": "r²SCAN", "program": "dft", "known_error": "On alloys and other crystals with few anions or none in our tests, it missed measured formation enthalpies by 0.05 eV per atom and volumes by 1.5% on average. Its competing phases and elements may have used any of our builds. Put on one zero, their energies agreed within 0.13 meV per atom in nine of ten, but about one magnetic run in fifty ended in another state."}, "notes": ["The hull is built from a list of measured and predicted phases of these elements, in the same method. Most of those were relaxed by a learned potential and then loosely by DFT, which in a few left the potential's cell as it was.", "In our tests the cohesive energies of 22 transition metals missed by 0.4 eV per atom on average, and a compound carries its elements' errors in proportion.", "The states at the Fermi level are averaged over about 0.1 eV.", "The formation energy is relative to hcp Sc (ferromagnetic in r²SCAN, unlike the real metal; the moments lower that metal by about 40 meV per Sc atom), hcp Mg, hcp Zn and fcc Al.", "Our list of phases has no other structure of this formula, so none was compared."], "values": {"formation_energy_eV_per_atom": -0.296, "energy_above_hull_meV_per_atom": 71, "cohesive_energy_eV_per_atom": 3.0, "band_gap_eV": 0.0, "states_at_fermi_level_per_eV_per_atom": 0.34, "unenhanced_sommerfeld_coefficient_mJ_per_K2_per_mol_of_atoms": 0.79, "density_g_per_cm3": 3.65, "volume_Å3_per_atom": 18.38, "magnetic_order": "none", "dimensions_of_bonding": 3, "is_polar": false, "nearest_neighbours_Å": {"Mg–Zn": 2.88, "Sc–Al": 2.88}, "neighbours": {"Sc": "4 Al at 2.88 Å, 4 Zn at 2.91 Å, 4 Mg at 3.15 Å and 2 Sc at 3.70 Å", "Mg": "4 Zn at 2.88 Å, 4 Al at 2.91 Å and 4 Sc at 3.15 Å [cuboctahedron]", "Zn": "4 Mg at 2.88 Å, 4 Sc at 2.91 Å and 4 Al at 3.15 Å [cuboctahedron]", "Al": "4 Sc at 2.88 Å, 4 Mg at 2.91 Å and 4 Zn at 3.15 Å [cuboctahedron]"}, "shortest_distances_of_other_pairs_Å": {"Mg–Mg": 3.7, "Zn–Zn": 3.7, "Al–Al": 3.7}, "lowest_mixture_of_other_formulas": [{"formula": "ScZnAl", "space_group": "P6_3mc", "share_of_atoms": 0.75, "formation_energy_eV_per_atom": -0.489, "structure_is_from": "our own calculations"}, {"formula": "Mg", "share_of_atoms": 0.25}], "energy_above_that_mixture_meV_per_atom": 71}, "structure": {"cell": {"a": 3.698, "b": 4.421, "c": 4.495}, "sites": [["Sc", "1a", 0, 0, 0], ["Mg", "1g", 0, 0.5, 0.5], ["Zn", "1d", 0.5, 0, 0.5], ["Al", "1f", 0.5, 0.5, 0]], "relaxed_in": "r²SCAN", "before_relaxation": {"source": "a calculated one from the Alexandria database", "space_group": "Pmmm", "cell": {"a": 3.866, "b": 4.351, "c": 4.438}, "sites": [["Sc", "1a", 0, 0, 0], ["Mg", "1g", 0, 0.5, 0.5], ["Zn", "1d", 0.5, 0, 0.5], ["Al", "1f", 0.5, 0.5, 0]]}}, "notes_on_the_results": {"notes": ["DFT reaches this structure both by itself and after a learned potential has taken the relaxation's first steps. No distortion of lower symmetry was looked for, except any that an order of spins or orbitals brings, so the crystal may be unstable against one.", "No lower state came from starting with parallel or opposed spins."]}, "run_times": {"relaxation_and_ground_state": ["The learned potential PET-MAD, first guess at the structure, which DFT may not use (4 atoms): 11 s on 4 vCPUs (AMD EPYC).", "r²SCAN single point, 12 runs: from 6 s (4 atoms, 420 k-points, light settings) to 12 s (8 atoms, 216 k-points, spin-polarised, light settings) on 4 vCPUs (AMD EPYC), summing to 1.8 min.", "r²SCAN relaxation, 3 runs (4 atoms): from 11 s (200 k-points, 5 steps) to 19 s (480 k-points, 8 steps) on 4 vCPUs (AMD EPYC), summing to 43 s.", "r²SCAN relaxation (4 atoms, 2,860 k-points, 6 steps): 23 s on 16 vCPUs (AMD EPYC).", "r²SCAN single point with band energies (4 atoms, 588 k-points, bands at 492 k-points): 11 s on 4 vCPUs (AMD EPYC).", "Together these used 18 vCPU-minutes."]}}